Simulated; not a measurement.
{"step": "Si2H6* → SiH3SiH2* + H*", "covered_by": "dmap*, 3 in the cell, or 1.9 a nm²", "abbreviations": {"dmap": "1-dimethylamino-2-propoxide, C5H12NO"}, "face": "NiSi(111)", "about": "Part of a network of reactions for the thermal atomic layer deposition of NiSi on itself. The slab was cut from the crystal at rev-vdW-DF2's lattice (a = 5.156, b = 3.364, c = 5.600 Å), and is 8.2 Å thick, with its lowest 57% of atoms held and Ni and Si outermost. In rev-vdW-DF2 it had the lowest surface energy, by only 1 to 3%, of 39 endings of 9 low-index faces that aren't polar, each in its smallest cell, at chemical potentials midway between those of the film's equilibria with its two neighbouring solids. In rev-vdW-DF2's tests of this slab with Cl, CO and an adatom, a finer k-mesh than the energies' moved an energy of adsorption by up to 0.01 eV (0.8%), a wider cell (where the site was the same) by 0.009 eV (0.7%), and more held layers by 0.03 eV (2.3%), where the percentages are of those energies' mean size.", "method": "Plane-wave PAW DFT in our DFT code. rev-vdW-DF2 made the structures and vibrations, from starts that learned potentials proposed, and r²SCAN+rVV10, optB88-vdW and RPBE are single points on those structures. optB88-vdW is close kin to rev-vdW-DF2, so their agreement shows little. RPBE has no dispersion, so it binds large fragments too weakly, to the slab and to each other. A star marks what is adsorbed. Energies are electronic, with no zero-point energy unless they say so. PET-MAD ran with D3 dispersion. The slab is Ni56Si64, with its lowest 68 atoms held, in a cell of 1.54 nm² by 27.5 Å, with a dipole correction. Its k-mesh is 2×2 shifted for structures and 3×3 shifted for energies, which are extrapolated from a Gaussian smearing of 0.2 eV. Each energy had a search for lower electronic states. rev-vdW-DF2's also tested for a magnet, and the other methods have spin only where it found one. In a bond or a structure the slab's atoms are marked (s) and the layer's (l), and z is from the slab's highest atom under the layer alone. Atoms count as bonded within 1.22 times the sum of their covalent radii plus 0.1 Å, and hollows of different stacking aren't told apart. Wavenumbers are with the slab held still, so by the reduced mass the stretch of a bond to one of its atoms is too low, by up to about half where that atom is much the lighter. The layer is held still too, so the stretch of a heavy atom's bond to one of its light atoms can be several times too low. The layer's copies are spectators, and whatever the equation names is added to them. Every structure has that same count, which stay whole on the slab but are arranged anew, and its energy is taken against the layer alone, as its own search arranged it, which needn't be the lowest way. What is added can squeeze the spectators into the rest of a small cell, which can cost more than on a wide face at this coverage. Only a metal atom that is added, bare or in a complex, may bond to spectators, and not if one of its ligands is their like. Any other bond to one counts as another species, and so as another step. Whether such a layer would form, or last at a process's temperature, isn't tested here. Each reactant and product is at its lowest found, in a cell of its own with the whole layer. But Si2H6* was sought by landing the free molecule, so a lower form may lie behind a barrier. A path may pass through such a form, and the values still count from the given one.", "the_layer_alone_in_rev-vdW-DF2": {"copies_by_their_bonds": {"N to 1 Si; O to 1 Si": 3}}, "search": "The learned potential PET-MAD began 18 scans and 40 guesses with the bonds half made, tried tops in 80 further arrangements of the spectators, and refined the lowest. DFT tried 3 of its lowest paths, and a lower one may exist. Moves between sites, of the spectators too, are taken to be faster than the step.", "known_errors": ["Against 15 barriers of small molecules on Ru, Rh, Ir and NiAl, derived from measurements (three are those of functionals that match molecular beams, one of them RPBE), the mean absolute error was 0.41 eV (46% of the mean size) in rev-vdW-DF2, 0.50 (55%) in r²SCAN+rVV10, 0.35 (39%) in optB88-vdW and 0.16 (18%) in RPBE. On average rev-vdW-DF2 put the 7 from the gas 0.56 eV (77%) too low, the 5 splittings on the surface 0.29 eV (31%) too low and the 3 recombinations 0.28 eV (22%) too high. In rev-vdW-DF2, 29 differences between them of over 0.2 eV (0.87 on average) were 58% off, and 86% had the right sign. So rev-vdW-DF2 missed our pass mark (0.2 eV and 25%, with differences under 50% off and 85% right in sign). RPBE met it. Trends between faces are barely tested. No measured case had a halogen, a precursor or a large ligand, or was on Mo or a silicide.", "That check is of clean faces. Among spectators only two values were checked, water's binding among O on Ru and CO's barrier to burning among O on Rh (with 0.44 of a layer, against the measured 0.5), and the mean absolute error was 0.18 eV (20% of the mean size) in rev-vdW-DF2, 0.33 (37%) in r²SCAN+rVV10, 0.18 (21%) in optB88-vdW and 0.27 (30%) in RPBE. These are too few for a pass.", "A lower arrangement may exist. A fragment that is no step's reactant has seldom had such a start.", "Of 161 random states and tops on covered faces, a search twice as long from another seed found one lower by over 0.1 eV for 29 (18%), by 1.12 eV at most, and only a higher one for 25. It found one for 1 of the 2 that had none.", "In 14 random cases with no spin in the narrower cells, VASP's r²SCAN+rVV10 gave the saddles' heights over their two ends within 0.008 eV of this program's on average (1.0% of their mean size), and 0.04 eV at worst."], "outcome": "The top is a saddle that was converged on DFT's forces, with a negative curvature along its mode. DFT relaxations from its two sides gave the structures before and after it. Those could stop at 0.05 eV/Å, so either may be a shelf and no true minimum.", "top_above_the_reactants_eV": {"covered": {"rev-vdW-DF2": 0.03, "r²SCAN+rVV10": 0.03, "optB88-vdW": 0.06, "RPBE": 0.03, "range": "0.03 eV, of values near zero (0.03 eV without RPBE)"}, "clean": {"rev-vdW-DF2": -0.01, "r²SCAN+rVV10": -0.08, "optB88-vdW": -0.05, "RPBE": -0.1}}, "top_above_the_free_molecule_eV": {"covered": {"rev-vdW-DF2": -0.41, "r²SCAN+rVV10": -0.53, "optB88-vdW": -0.34, "RPBE": 0.5, "range": "1.03 eV, 231% of their mean size (0.19 eV without RPBE)", "signs": "differ, but only by RPBE's"}, "clean": {"rev-vdW-DF2": -0.46, "r²SCAN+rVV10": -0.67, "optB88-vdW": -0.36, "RPBE": 0.28}}, "top_above_the_products_eV": {"covered": {"r²SCAN+rVV10": 1.18, "optB88-vdW": 1.31, "RPBE": 1.32}, "clean": {"rev-vdW-DF2": 1.24, "r²SCAN+rVV10": 1.26, "optB88-vdW": 1.4, "RPBE": 1.31}}, "reaction_energy_eV": {"covered": {"r²SCAN+rVV10": -1.15, "optB88-vdW": -1.25, "RPBE": -1.29, "signs": "agree"}, "clean": {"rev-vdW-DF2": -1.25, "r²SCAN+rVV10": -1.34, "optB88-vdW": -1.45, "RPBE": -1.41}}, "rise_of_the_top_from_the_clean_face_eV": {"rev-vdW-DF2": 0.06, "r²SCAN+rVV10": 0.14, "optB88-vdW": 0.02, "RPBE": 0.23, "range": "0.21 eV, 187% of their mean size (0.12 eV without RPBE)", "signs": "too near zero to tell"}, "entrance": {"about": "A rough estimate of what it costs to get through the layer. PET-MAD pressed the molecule through the layer onto the slab and lifted it off in several ways, and DFT relaxed only the highest point of the lowest one or two, with the height of its centre held and springs that keep its bonds from stretching far, which can raise it. A point whose layer then moved by over 0.8 Å is passed over, so the easiest way in may be lower. It lay 1.9 Å from the slab. That is no saddle, it includes any rearranging of the layer, and the factor has no entropy. The layer moved by up to 0.4 Å in that relaxation, so a point further in may lie higher.", "above_the_free_molecule_eV": {"r²SCAN+rVV10": 0.54, "optB88-vdW": 0.58, "RPBE": 1.82, "signs": "agree"}, "°C": [200, 300, 400], "log10_Boltzmann_factor": {"rev-vdW-DF2": [-6.3, -5.2, -4.4], "r²SCAN+rVV10": [-5.7, -4.7, -4.0], "optB88-vdW": [-6.1, -5.1, -4.3], "RPBE": [-19.4, -16.0, -13.7], "range": [13.7, 11.3, 9.7], "range_without_RPBE": [0.6, 0.5, 0.4]}}, "rates": {"about": "By transition-state theory, at kT/h over the highest in free energy of the top and the two sides, with no tunnelling, diffusion or count of equivalent paths. Where two fragments meet, a constant is per site, and is to be multiplied by both coverages. The adsorbate's atoms vibrate harmonically on a rigid slab, with imaginary modes and those under 50 cm⁻¹ raised to that, which understates the entropy of what is loosely bound. They leave out the layer's own vibrations and the entropy of its arrangements.", "°C": [200, 300, 400], "forward": {"rev-vdW-DF2_zero_point_change_to_the_top_eV": -0.03, "rev-vdW-DF2_prefactor_over_the_top_at_300_°C_per_s": "6.7e+12", "log10_rate_constant_per_s": {"rev-vdW-DF2": [12.8, 12.8, 12.9], "r²SCAN+rVV10": [12.8, 12.9, 12.9], "optB88-vdW": [12.5, 12.6, 12.7], "RPBE": [12.8, 12.9, 12.9], "range": [0.3, 0.3, 0.2], "range_without_RPBE": [0.3, 0.3, 0.2]}}, "backward": {"rev-vdW-DF2_zero_point_change_to_the_top_eV": -0.04, "rev-vdW-DF2_prefactor_over_the_top_at_300_°C_per_s": "2.1e+12", "log10_rate_constant_per_s": {"rev-vdW-DF2": [1.0, 3.0, 4.4], "r²SCAN+rVV10": [0.1, 2.3, 3.8], "optB88-vdW": [-1.2, 1.2, 2.9], "RPBE": [-1.3, 2.7], "range_without_RPBE": [2.2, 1.8, 1.5]}}, "from_the_gas": {"about": "Of an ideal gas that is trapped at every collision, and then either leaves or takes this step, on 15 sites a nm². It assumes a free way to where the path begins, which may be a ready hole in the layer, so the real chance may be orders of magnitude lower, as by the entrance's factor.", "collisions_per_site_and_s_at_10_Pa": [10000.0, 9300.0, 8600.0], "log10_chance_per_collision_if_the_way_in_is_free": {"rev-vdW-DF2": [-0.3, -0.7], "r²SCAN+rVV10": [0.0, -0.1, -0.4], "optB88-vdW": [-0.8, -1.2, -1.6], "RPBE": [-9.6, -8.6, -7.9], "range_without_RPBE": [0.8, 1.2]}}}, "in_rev-vdW-DF2": {"apart": {"Si2H6*": "Si to 2 Ni and 1 Si; H to 1 Ni (×2)", "H*": "H to 1 Si", "SiH3SiH2*": "Si to 1 Si"}, "along_the_path": {"before": {"eV_against_the_top_on_the_structures_mesh": -0.02, "parting_Si1–H3_Å": 1.74, "bonded": "Si to 2 Ni and 1 Si; H to 1 Ni (×2)"}, "top": {"eV_against_the_top_on_the_structures_mesh": 0.0, "parting_Si1–H3_Å": 1.97, "bonded": "Si to 2 Ni and 1 Si; H to 1 Ni (×2)"}, "after": {"eV_against_the_top_on_the_structures_mesh": -0.21, "parting_Si1–H3_Å": 2.77, "bonded": "Si to 2 Ni and 1 Si; H to 1 Ni and 1 Si; H to 1 Ni"}}, "at_the_top": {"bonds_to_the_slab_Å": {"Si1–Ni(s)": [2.31, 2.33], "Si1–Si(s)": [2.75], "H3–Ni(s)": [1.5], "H4–Ni(s)": [1.63]}, "own_bonds_Å": {"Si1–H2": 1.5, "Si1–H4": 1.65, "Si1–Si5": 2.36, "Si5–H6": 1.5, "Si5–H7": 1.5, "Si5–H8": 1.51}, "bader_charge_e": -0.09, "bader_charges_e": {"Si1": 1.34, "H2": -0.64, "H3": -0.2, "H4": -0.49, "Si5": 1.87, "H6": -0.66, "H7": -0.66, "H8": -0.66}, "work_function_eV": {"the_layer_alone": 2.56, "with_it": 3.13}, "wavenumbers_cm-1": "359i 70 93 134 179 233 267 420 432 471 505 515 693 771 839 889 907 1223 1517 1845 2076 2098 2111 2134", "to_the_nearest_spectators_Å": ["H2–H(l) 2.07", "H4–O(l) 2.36", "Si1–H(l) 2.93"], "structure_Å": "Si1 0.00 0.00 1.55; H2 0.59 -1.00 2.50; H3 -0.88 -1.59 0.79; H4 1.37 0.91 1.46; Si5 -1.57 1.16 2.86; H6 -2.82 1.52 2.11; H7 -1.04 2.41 3.51; H8 -1.99 0.25 3.99; Ni(s) -0.88 -0.74 -0.46; Si(s) -0.68 1.86 -0.36; Ni(s) 1.40 0.74 -0.16; H(l) 2.13 -2.32 2.06; O(l) 2.71 2.84 1.70; H(l) -1.07 -2.27 3.06"}}, "notes": ["Some of the clean face's values are from a cell of another width.", "The clean face's top is no saddle.", "Where a top lies below the reactants or the products, the barrier is only the rise to the higher of those.", "In RPBE the reactant lies above the free molecule at this structure, so barriers and rates from that state mean little there."], "doubts": ["Some of these results are doubtful; see the notes after them."], "notes_on_the_results": {"doubts": ["In rev-vdW-DF2 1 of 4 starts of Si2H6* didn't stay as they were. The lowest of those became SiH3SiH2* + H*, 1.02 eV below the given state, which may be short-lived.", "In rev-vdW-DF2 3 of 5 starts of Si2H6* on the clean face didn't stay as they were. The lowest of those became SiH3SiH2* + H*, 0.91 eV below the given state, which may be short-lived.", "The top, with the layer, moves an atom of the slab by about 0.77 Å, so it doesn't simply lie on the face as that was cut."]}, "run_times": ["a search for a fragment's layers with the learned potential PET-MAD (272 atoms): 9,160 s on 16 vCPUs (AMD EPYC).", "anneals by molecular dynamics, and relaxations with a learned potential, and not DFT (177 atoms): 153 s on one shared H100.", "relaxations with a learned potential, and not DFT (177 atoms): 2 s on one shared H100.", "rev-vdW-DF2 relaxation of a slab in our DFT code, 4 runs (177 atoms): 172 to 348 s each on 16 vCPUs (AMD EPYC).", "rev-vdW-DF2 single point on a slab in our DFT code, with a search for lower electronic states, 4 runs (177 to 185 atoms): 72 to 1,631 s each on 16 vCPUs (AMD EPYC, Intel Xeon).", "a search for a fragment's poses with the learned potential PET-MAD (128 atoms): 842 s on 16 vCPUs (Intel Xeon).", "a search for a step's saddles with the learned potential PET-MAD, 2 runs (128 to 185 atoms): 929 to 1,936 s each on 16 vCPUs (AMD EPYC).", "a search for a fragment's poses among spectators with the learned potential PET-MAD (185 atoms): 2,042 s on 16 vCPUs (Intel Xeon).", "rev-vdW-DF2 search for a saddle and its ends in our DFT code, with the learned potential PET-MAD choosing the steps (185 atoms): 6,083 s on 16 vCPUs (Intel Xeon).", "r²SCAN+rVV10 single point on a slab in our DFT code, with a search for lower electronic states, 2 runs (177 to 185 atoms): 492 to 1,168 s each on 16 vCPUs (Intel Xeon).", "optB88-vdW single point on a slab in our DFT code, with a search for lower electronic states, 2 runs (177 to 185 atoms): 128 to 129 s each on 16 vCPUs (AMD EPYC, Intel Xeon).", "RPBE single point on a slab in our DFT code, with a search for lower electronic states, 2 runs (177 to 185 atoms): 106 to 108 s each on 16 vCPUs (AMD EPYC, Intel Xeon).", "rev-vdW-DF2 force constants of an adsorbate by finite differences in our DFT code, 2 runs (185 atoms): 679 to 1,159 s each on 16 vCPUs (AMD EPYC, Intel Xeon)."]}